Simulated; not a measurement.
{"series": "Films of Rh (fcc) with diffuse faces", "what_changes": "the face and the current's direction", "about": "These values are gathered from the members' own records, and the series may have further members that aren't given here. A pair of members is compared in the methods that have both. The methods disagree on it if two put it in opposite orders, each by more than any stated margin, and it's otherwise too close to tell if one is within that margin. Signs are counted likewise. A percentage is null where the mean size is within the margin. Agreement between methods doesn't show that they're right.", "quantities": [{"quantity": "the resistivity at 10 nm and 295 K, in µΩ cm", "methods_and_checks": ["Plane-wave PAW DFT, on perfect crystals, each at its functional's own 0 K lattice. Each film or square line is a flawless single crystal at 295 K, with the bulk's bands, and with walls that are assumed to scatter every electron diffusely. Grain boundaries, liners, surface states and confinement are left out, so the narrowest widths only show that model's limit. It's solved in the relaxation-time approximation, in which each state takes the transport time of the nearest patch of the Fermi surface in the bulk's full Boltzmann solution for scattering by phonons. A mean is over 192 evenly spread orientations, as for long grains in series. This model passed its lab check on elemental metals' films. With diffuse faces the main method differed from 16 measured rises in resistivity of thin single-crystal films, of 6 elemental metals and nearly all from one laboratory, by 39% on average (12 too low), where our limit for passing is 50%, and gave about half of the one magnet's. It differed from 12 less certain values by a factor of 1.5 on average. An earlier study of this model missed a stricter limit on more films. Lines are unchecked. No compound has a firm check. The indices count a conventional cell whose a, b and c are 3.80, 3.80 and 3.80 Å."], "members": [{"member": "(001), with the current along [110]", "r²SCAN": 6.33, "PBEsol": 5.93, "RPBE": 6.84, "r²SCAN with spin–orbit coupling": 6.64}, {"member": "(001), with the current at right angles to [110]", "r²SCAN": 6.33, "PBEsol": 5.93, "RPBE": 6.84, "r²SCAN with spin–orbit coupling": 6.64}, {"member": "(110), with the current along [1-10]", "r²SCAN": 5.67, "PBEsol": 5.26, "RPBE": 6.15, "r²SCAN with spin–orbit coupling": 5.99}, {"member": "(110), with the current at right angles to [1-10]", "r²SCAN": 6.48, "PBEsol": 6.07, "RPBE": 6.97, "r²SCAN with spin–orbit coupling": 6.81}, {"member": "(111), with the current along [10-1]", "r²SCAN": 5.73, "PBEsol": 5.32, "RPBE": 6.23, "r²SCAN with spin–orbit coupling": 6.04}, {"member": "(111), with the current at right angles to [10-1]", "r²SCAN": 5.73, "PBEsol": 5.32, "RPBE": 6.23, "r²SCAN with spin–orbit coupling": 6.04}], "agreement": {"margin": 0.06, "all methods": {"on_each_member's_sign": {"agree": 6, "disagree": 0}, "on_each_pair's_order": {"agree": 11, "disagree": 0, "too_close_to_tell": 4}}, "PBEsol against r²SCAN": {"on_each_member's_sign": {"agree": 6, "disagree": 0}, "on_each_pair's_order": {"agree": 11, "disagree": 0, "too_close_to_tell": 4}, "mean_difference": -0.407, "mean_absolute_difference_as_percent_of_the_mean_size": 6.7, "mean_absolute_difference_in_changes_between_members_as_percent_of_their_mean_size": 1.2}, "RPBE against r²SCAN": {"on_each_member's_sign": {"agree": 6, "disagree": 0}, "on_each_pair's_order": {"agree": 11, "disagree": 0, "too_close_to_tell": 4}, "mean_difference": 0.498, "mean_absolute_difference_as_percent_of_the_mean_size": 8.2, "mean_absolute_difference_in_changes_between_members_as_percent_of_their_mean_size": 3.3}, "r²SCAN with spin–orbit coupling against r²SCAN": {"on_each_member's_sign": {"agree": 6, "disagree": 0}, "on_each_pair's_order": {"agree": 11, "disagree": 0, "too_close_to_tell": 4}, "mean_difference": 0.315, "mean_absolute_difference_as_percent_of_the_mean_size": 5.2, "mean_absolute_difference_in_changes_between_members_as_percent_of_their_mean_size": 2.0}}}]}